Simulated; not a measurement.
{"formula": "Hf6CuZn5", "space_group": "Immm", "property": "plasma frequency and Fermi velocity", "method": {"name": "r²SCAN", "program": "The DFT code and BoltzTraP2 26.3.1", "known_error": "In our tests on 28 metals, its plasma frequencies missed the measured ones by 13% in the median and were mostly too high, most of all in the magnets Fe and FeSn, at 1.7 and 2.6 times the measured."}, "notes": ["BoltzTraP2 interpolated the bands from 438 irreducible k-points. The sums over the Fermi surface are at 300 K, without spin–orbit coupling. The plasma frequency is Drude's, unscreened. All electrons are taken to have one mean free path λ, which isn't calculated. Correlations that make electrons heavier are left out."], "values": {"plasma_frequency_eV": 3.07, "rms_fermi_velocity_1e5_m_per_s": 3.4, "resistivity_times_mean_free_path_1e-16_ohm_m2": 19.1, "lowest_plasma_frequency_eV": 2.87, "highest_plasma_frequency_eV": 3.24, "resistivity_times_mean_free_path_along_best_axis_1e-16_ohm_m2": 17.7, "resistivity_times_mean_free_path_along_worst_axis_1e-16_ohm_m2": 21.9}, "structure": {"cell": {"a": 4.622, "b": 6.553, "c": 13.865}, "sites": [["Hf", "4g", 0, 0.2464, 0], ["Hf", "8l", 0, 0.2519, 0.3347], ["Cu", "2b", 0, 0.5, 0.5], ["Zn", "2c", 0.5, 0.5, 0], ["Zn", "4i", 0, 0, 0.1674], ["Zn", "4j", 0.5, 0, 0.3333]], "relaxed_in": "r²SCAN", "starting_structure": "a calculated one from the Alexandria database"}, "ground_state": {"method": "r²SCAN", "program": "dft", "energy_above_hull_meV_per_atom": 34, "magnetic_order": "none"}, "notes_on_the_results": {"notes": ["The plasma frequency is 3.24 eV along a, 3.09 along b and 2.87 along c, with a root mean square of 3.07. On their own k-mesh, these sums have 0.55 states per eV and atom at the Fermi level.", "The resistivity times λ is 17.7 × 10⁻¹⁶ Ω m² along a, 18.3 along b and 21.9 along c, with a harmonic mean of 19.1."]}, "run_times": {"this_property": ["r²SCAN single point with band energies, 5 runs (12 atoms, 192 k-points): from 9 s (bands at 66 k-points) to 64 s (bands at 438 k-points) on 16 vCPUs, summing to 3.4 min.", "BoltzTraP2, band interpolation and Boltzmann transport, 3 runs (12 atoms, 7 bands): from 2 s (66 irreducible k-points) to 3 s (438 irreducible k-points) on 4 vCPUs (AMD EPYC), summing to 8 s.", "Together these used 55 vCPU-minutes."]}}